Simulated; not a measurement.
{"material": "amorphous C₅₇Si₁₇N₁₄H₁₂ at 3.048 g/cm³", "family": "covalent amorphous films", "design": {"base": "C", "second": "H", "second_percent": 12, "third": "Si", "third_percent": 17, "fourth": "N", "fourth_percent": 14, "packing": 103}, "nominal_atomic_percent": {"C": 57.0, "H": 12.0, "N": 14.0, "Si": 17.0}, "method": "One cell of this glass, which learned potentials quenched from the melt and DFT then relaxed. One cell's values scatter about the glass's. Springs hindered gas molecules from forming while it was hot, and where there is Si they also hinder any O from bonding to C or H. The density is an input. So fast a quench leaves far more dangling bonds than a real film has, and the composition may really crystallise or unmix. VASP then calculated the cells in r²SCAN+rVV10 at one k-point, without spin. A cell counts as relaxed if no force is over 0.15 eV/Å. A learned potential proposes how the ions follow a strain or a field, and directions in which it slides are pinned. That can leave one cell's modulus a fifth too high. The moduli are Voigt's averages, an upper bound. Neighbours are counted within 0.4 Å of the sum of their covalent radii but not across four-membered rings, and their means are over the atoms other than hydrogen. The mean bond length averages each kind of bond's median, and leaves out bonds to hydrogen. The formation energy is from the elements' crystals and molecules, whose runs had their own cutoff and k-meshes, with no correction. The electrons' responses are plain r²SCAN's. The spectrum is of independent electrons on a finer mesh, with the empty bands raised by HSE06's shift. The index is at 633 nm, from ε∞ in a finite field, with that spectrum's dispersion. A defect's absorption can pull a cell's index below √ε∞.", "check_against_measurements": {"summary": "Against measurements on deposited films, at their measured densities, this method's mean error, and its root-mean-square error in a change, were: Young's modulus 15% high and 31% (9 cases, and 4 with no value); index 31% high and 76% (10 cases, and 7 with no value); dielectric constant κ 4% low and 23% (13 cases, and 1 with no value). Over amorphous materials of all sorts, they were 1% high and 2% for 50 bond lengths, and 1% high and 13% for 53 coordination numbers. The index did no better than predicting no change. No formation energy or thermal conductivity was compared.", "properties": {"Young's modulus": {"bar": "missed, with an error in a change of 31%, against a bar of 22% and 143% for predicting no change", "least_change_taken_as_resolved": "37%"}, "dielectric constant κ": {"bar": "missed, with an error in a change of 23%, against a bar of 15% and 40% for predicting no change", "least_change_taken_as_resolved": "27%"}, "mean bond length": {"bar": "missed, with an error in a change of 2.7% among films, against a bar of 2% and 22% for predicting no change", "least_change_taken_as_resolved": "4%"}, "mean coordination number": {"bar": "missed, with an error in a change of 13% (15% among films), against a bar of 10% and 69% for predicting no change", "least_change_taken_as_resolved": "17%"}}, "failed": {"refractive index": "an error in a change of 76%, against a bar of 3.5% and 18% for predicting no change"}}, "caution": "Some of these results are doubtful; see the notes after them.", "atoms_in_the_cell": {"C": 61, "H": 13, "N": 15, "Si": 18}, "density_g_per_cm3": 3.048, "youngs_modulus_gpa": 383.508, "mean_coordination": 3.585, "mean_bond_length_angstrom": 1.629, "formation_energy_ev_per_atom": 0.151, "pressure_gpa": 16.708, "bulk_modulus_gpa": 264.59, "shear_modulus_gpa": 152.376, "hse06_gap_between_levels_at_gamma_ev": 1.087, "failures": ["It gave no response to a field. The electrons didn't reach self-consistency."], "structure_from_the_learned_potential": {"cubic_cell_side_angstrom": 9.268, "positions_angstrom": {"C": [[6.629, 2.762, 7.133], [3.168, 7.938, 0.669], [6.075, 1.235, 1.275], [1.854, 2.27, 6.437], [4.77, 2.729, 9.094], [3.314, 2.008, 4.666], [5.808, 4.629, 8.284], [7.555, 2.593, 3.352], [5.375, 1.981, 2.383], [8.715, 9.086, 3.267], [3.434, 3.357, 0.158], [0.968, 1.408, 4.415], [3.965, 1.618, 2.305], [7.984, 0.784, 8.552], [1.516, 0.126, 7.91], [3.648, 1.022, 1.144], [5.117, 5.786, 8.795], [3.274, 8.236, 4.411], [4.346, 2.642, 5.383], [0.277, 9.12, 2.198], [5.278, 3.245, 7.713], [6.49, 0.72, 4.333], [6.388, 8.094, 2.298], [7.916, 8.915, 0.3], [4.795, 9.054, 5.94], [3.631, 8.215, 5.854], [0.091, 8.782, 0.802], [1.584, 1.63, 2.912], [4.903, 6.983, 8.054], [0.5, 2.593, 6.464], [7.756, 3.194, 8.094], [2.838, 2.75, 7.276], [1.705, 0.225, 2.354], [2.474, 0.09, 1.022], [4.24, 8.154, 8.8], [8.043, 2.613, 2.052], [3.006, 2.15, 3.222], [2.162, 1.634, 5.262], [7.771, 2.026, 9.008], [4.787, 0.118, 8.465], [4.935, 8.054, 2.587], [0.222, 9.257, 4.541], [8.152, 2.83, 4.59], [6.893, 9.267, 1.546], [2.416, 3.16, 8.562], [7.264, 9.151, 3.117], [3.896, 7.235, 1.884], [7.256, 2.111, 1.031], [6.156, 2.101, 3.648], [9.241, 3.354, 7.608], [5.315, 9.25, 4.689], [3.24, 4.349, 1.226], [1.249, 0.271, 0.104], [5.509, 3.134, 4.601], [0.971, 3.453, 8.908], [4.533, 8.586, 3.755], [5.492, 0.154, 7.152], [4.144, 2.92, 6.756], [0.043, 2.371, 5.129], [4.821, 1.205, 0.208], [7.123, 4.524, 8.606]], "H": [[2.586, 3.938, 4.917], [0.93, 4.511, 9.146], [5.474, 3.179, 0.511], [0.74, 3.531, 3.757], [2.802, 8.497, 6.465], [5.424, 3.031, 2.068], [2.625, 9.09, 4.409], [2.392, 4.955, 0.911], [0.996, 1.327, 0.207], [2.208, 8.907, 3.071], [1.034, 0.965, 7.463], [1.018, 8.511, 4.454], [2.576, 0.307, 7.758]], "N": [[1.052, 8.226, 7.171], [7.43, 7.712, 8.864], [5.254, 5.986, 5.122], [8.553, 6.056, 1.295], [2.736, 5.807, 6.854], [1.181, 6.773, 2.847], [8.206, 0.568, 7.192], [2.104, 6.981, 0.192], [0.131, 5.986, 7.944], [7.488, 5.086, 6.145], [7.84, 6.14, 3.752], [0.633, 5.458, 5.254], [7.479, 7.683, 6.071], [0.985, 4.147, 2.963], [5.815, 5.236, 2.335]], "Si": [[6.985, 6.347, 5.191], [1.623, 6.759, 7.828], [6.492, 7.91, 7.489], [0.568, 2.892, 1.688], [7.11, 6.37, 2.265], [2.944, 4.055, 3.015], [4.207, 6.593, 6.409], [8.035, 6.077, 8.958], [4.993, 4.771, 3.819], [4.558, 5.648, 1.215], [0.696, 7.076, 1.258], [6.808, 1.136, 6.35], [8.937, 8.631, 6.229], [6.915, 3.622, 5.618], [9.079, 4.972, 6.653], [2.305, 5.354, 5.27], [0.178, 5.64, 3.626], [2.767, 6.775, 3.422]]}}, "structure_relaxed_by_dft": {"cubic_cell_side_angstrom": 9.268, "positions_angstrom": {"C": [[6.616, 2.758, 7.14], [3.192, 7.922, 0.666], [6.078, 1.249, 1.256], [1.872, 2.258, 6.424], [4.773, 2.738, 9.077], [3.326, 2.008, 4.653], [5.884, 4.629, 8.322], [7.549, 2.626, 3.355], [5.377, 2.0, 2.37], [8.706, 9.095, 3.253], [3.433, 3.37, 0.137], [0.98, 1.409, 4.399], [3.974, 1.612, 2.288], [8.005, 0.769, 8.546], [1.503, 0.135, 7.901], [3.657, 1.013, 1.134], [5.345, 5.842, 8.901], [3.263, 8.226, 4.438], [4.347, 2.66, 5.387], [0.28, 9.121, 2.194], [5.283, 3.263, 7.717], [6.48, 0.73, 4.31], [6.379, 8.1, 2.289], [7.931, 8.91, 0.291], [4.8, 9.046, 5.941], [3.629, 8.209, 5.884], [0.098, 8.775, 0.8], [1.603, 1.61, 2.911], [4.949, 6.979, 8.046], [0.507, 2.588, 6.437], [7.773, 3.156, 8.074], [2.844, 2.733, 7.265], [1.71, 0.206, 2.345], [2.484, 0.079, 1.013], [4.264, 8.159, 8.789], [8.049, 2.629, 2.051], [3.023, 2.124, 3.216], [2.179, 1.63, 5.246], [7.802, 2.006, 8.998], [4.794, 0.132, 8.46], [4.932, 8.011, 2.604], [0.22, 9.263, 4.53], [8.13, 2.806, 4.601], [6.879, 0.005, 1.532], [2.418, 3.183, 8.537], [7.247, 9.154, 3.103], [3.894, 7.205, 1.88], [7.291, 2.112, 1.032], [6.146, 2.111, 3.645], [9.251, 3.356, 7.577], [5.306, 9.24, 4.691], [3.229, 4.343, 1.206], [1.263, 0.273, 0.101], [5.495, 3.138, 4.588], [0.981, 3.475, 8.869], [4.532, 8.534, 3.767], [5.492, 0.169, 7.143], [4.159, 2.929, 6.749], [0.067, 2.398, 5.108], [4.832, 1.218, 0.193], [7.184, 4.436, 8.623]], "H": [[2.658, 3.986, 5.012], [0.911, 4.527, 9.148], [5.468, 3.195, 0.499], [0.758, 3.52, 3.817], [2.814, 8.552, 6.488], [5.417, 3.055, 2.063], [2.635, 9.097, 4.415], [2.409, 4.992, 0.891], [1.005, 1.329, 0.219], [2.2, 8.869, 3.058], [0.998, 0.968, 7.474], [1.004, 8.505, 4.431], [2.561, 0.317, 7.733]], "N": [[1.039, 8.228, 7.174], [7.46, 7.746, 8.842], [5.189, 5.957, 5.133], [8.55, 6.047, 1.315], [2.692, 5.795, 6.888], [1.195, 6.739, 2.837], [8.214, 0.574, 7.182], [2.111, 6.971, 0.19], [0.076, 6.003, 7.975], [7.457, 5.085, 6.111], [7.805, 6.151, 3.74], [0.589, 5.501, 5.263], [7.455, 7.678, 6.061], [1.001, 4.136, 3.016], [5.792, 5.201, 2.386]], "Si": [[6.936, 6.351, 5.176], [1.578, 6.756, 7.846], [6.486, 7.942, 7.495], [0.58, 2.878, 1.695], [7.076, 6.358, 2.228], [2.919, 4.015, 2.975], [4.177, 6.579, 6.471], [7.925, 6.053, 9.001], [4.97, 4.766, 3.84], [4.594, 5.629, 1.207], [0.693, 7.061, 1.254], [6.813, 1.139, 6.337], [8.921, 8.624, 6.221], [6.892, 3.609, 5.626], [9.033, 5.015, 6.674], [2.254, 5.371, 5.306], [0.143, 5.647, 3.611], [2.782, 6.779, 3.434]]}}, "notes_on_the_results": {"known_limit": "A later test found that the cells of amorphous C₅₇Si₁₇N₁₄H₁₂ at 3.048 g/cm³ (a packing of 103) have partly unmixed. On average, C is 76% of the atoms in a cell's richer half and 32% in the other, where a random mix would give about 65% and 49%. The means over the cells may therefore depend on their size, and needn't be a uniform film's. "}, "run_times": ["melt and quenches on learned NEPs in LAMMPS, and an anneal on PET-MAD-S 1.6, 6 runs (107 to 109 atoms): 6,045 to 7,665 s each on 4 vCPUs (AMD EPYC).", "r²SCAN+rVV10 relaxation in VASP, 6 runs (107 to 109 atoms): 328 to 674 s each on 16 vCPUs (AMD EPYC).", "r²SCAN response to a field in VASP, with no result, 2 runs: 92 to 1,796 s each on 16 vCPUs (AMD EPYC).", "r²SCAN+rVV10 elastic constants in VASP, 6 runs (107 to 109 atoms): 489 to 1,489 s each on 16 vCPUs (AMD EPYC).", "HSE06 levels in VASP, 4 runs (107 to 109 atoms): 68 to 360 s each on 16 vCPUs (AMD EPYC).", "r²SCAN optical spectrum in VASP, 4 runs (107 to 109 atoms): 297 to 454 s each on 16 vCPUs (AMD EPYC).", "r²SCAN response to a field in VASP, 2 runs (107 to 109 atoms): 914 to 1,004 s each on 16 vCPUs (AMD EPYC).", "r²SCAN+rVV10 force constants in VASP, 2 runs (107 to 109 atoms): 511 to 586 s each on 16 vCPUs (AMD EPYC)."]}